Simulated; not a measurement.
{"formula": "SrLa2Ag3", "space_group": "P4/mmm", "property": "Bader charges", "method": {"name": "r²SCAN, with Bader's analysis of the density", "program": "our DFT code", "known_error": "In our tests on over 100 crystals, our DFT code's and VASP's mean charges of an element differed by 0.01 e in the median, and by about 0.3 e at most, in perchlorates, where our DFT code's match a calculation with all the electrons."}, "notes": ["A Bader charge is not an oxidation state: in a salt it's usually smaller, and in an alloy it also counts how the atoms share the space.", "Our own script averages the atoms' charges, and gives any maximum of the density on a bond between two like atoms of a non-metal or metalloid to those atoms.", "Electrons between the atoms, as in an electride, count as an atom's unless the density has a maximum there."], "structure": {"cell": {"a": 3.838, "c": 11.587}, "sites": [["Sr", "1a", 0, 0, 0], ["La", "2g", 0, 0, 0.3348], ["Ag", "1d", 0.5, 0.5, 0.5], ["Ag", "2h", 0.5, 0.5, 0.1823]], "relaxed_in": "r²SCAN", "starting_structure": "a calculated one from the Alexandria database"}, "values": {"mean_charges_e": {"Sr": 1.28, "La": 1.33, "Ag": -1.32}, "mean_basin_volumes_Å3": {"Sr": 21.8, "La": 24.9, "Ag": 33.0}}, "ground_state": {"method": "r²SCAN", "program": "our DFT code", "energy_above_hull_meV_per_atom": 19, "magnetic_order": "none"}, "run_times": {"this_property": ["Our DFT code, r²SCAN single point with Bader charges (6 atoms, 486 k-points): 21 s on 4 vCPUs (AMD EPYC)."]}}